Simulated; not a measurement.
{"formula": "CaVSi2O6", "space_group": "C2/c", "property": "lattice thermal conductivity", "of": {"temperature_K": 600}, "method": {"name": "the phonons' Boltzmann equation with three-phonon, four-phonon and isotope scattering but none by spins, and wave-like tunnelling between branches, on forces from r²SCAN+U", "program": "The DFT code, phono3py 4.13 and FourPhonon 1.3, with our own scripts for the force constants", "known_error": "In our test of r²SCAN near 300 K on 44 crystals that are bonded in three dimensions, it lay typically 13% above single crystals' measured values and 50% above polycrystals', and one in ten was off by a factor of 2. None of those was a metal or a magnet, or held hydrogen."}, "notes": ["The crystal is taken as perfectly ordered, and any mixing of its elements on one kind of site, as in a solid solution, would usually lower the conductivity, and greatly if their masses differ widely.", "The conductivity is a mean over directions, for the perfect lattice as it is at 0 K, whether or not that survives to this temperature.", "The force constants were fitted to the forces in 70 randomly displaced supercells, with Born charges found by perturbation theory with PBEsol+U, on the crystal as relaxed in that, with a U of 2.4 eV on V.", "The forces are those of the antiferromagnetic state that was calculated, at 0 K. Heat that the spins carry is left out, and so is their scattering of phonons. That scattering would lower the lattice's part, above all where the spins are disordered. In our test at 300 K, MnF₂, MnO and MnTe, and NiO and Fe₂O₃ with a U, came out at 0.7 to 1.4 times their measured conductivities, but Cr₂O₃ at 3.4 times.", "The strongest bonds set the cubic forces' share, which says little of a loosely held atom.", "The carriers' medians are weighted by the heat that each mode carries, and that of the free path needn't be the product of the other two. These medians follow whichever modes still carry the heat, so more scattering can raise them.", "Branches are counted from the lowest at each wavevector.", "The phonons' mesh has 350 wavevectors, and a listed mode's share of the heat is that of all its equivalent wavevectors together. The modes nearest Γ also stand for the longer waves that the mesh misses, so their shares, and those of the lowest frequencies, depend on the mesh. The four-phonon rates are sampled at random, so the lifetime and share of a mode that is scattered mostly that way can be far off.", "Tunnelling between branches is in the conductivity, and is left out of the shares of the heat and of the medians.", "An element's sites are numbered in the order in which the structure lists them.", "The heat capacity and the diffusivity too are the vibrations' alone.", "Wavevectors q are in the reciprocal axes of the conventional cell.", "The remaining notes are on the crystal's structure and ground state.", "In our tests on oxides, the gap in r²SCAN with a U missed measured ones by 0.5 eV on average, and was about as often too wide as too narrow.", "r²SCAN+U can choose the wrong magnetic order, or give one to a crystal that really has none."], "structure": {"cell": {"a": 9.926, "b": 9.01, "c": 5.236, "beta": 104.89}, "sites": [["Ca", "4e", 0, 0.2005, 0.25], ["V", "4e", 0, 0.5881, 0.25], ["Si", "8f", 0.2109, 0.0933, 0.7666], ["O", "8f", 0.1218, 0.4082, 0.1519], ["O", "8f", 0.1364, 0.2472, 0.6746], ["O", "8f", 0.1496, 0.02, 0.0068]], "relaxed_in": "r²SCAN+U (U = 1 eV on V)", "starting_structure": "a calculated one from the Materials Project"}, "values": {"conductivity_W_per_m_K": 4.3, "conductivity_by_axis_W_per_m_K": {"a": 3.7, "b": 3.3, "c": 5.8}, "isotopically_pure_conductivity_W_per_m_K": 4.3, "conductivity_in_100_nm_grains_W_per_m_K": 3.6, "conductivity_by_axis_within_one_100_nm_grain_W_per_m_K": {"a": 3.1, "b": 2.7, "c": 5.2}, "frequency_below_which_heat_is_carried_in_100_nm_grains_cm-1": {"50%": 118, "90%": 449}, "percent_of_heat_by_the_lowest_three_branches_in_100_nm_grains": 50, "lattice_thermal_diffusivity_mm2_per_s": 1.3, "isochoric_heat_capacity_MJ_per_m3_K": 3.21, "heat_carriers": {"median_free_path_nm": 8.4, "median_speed_km_per_s": 3.7, "median_lifetime_ps": 2.2, "percent_of_heat_capacity_that_carries_half_the_heat": 1.1}, "frequency_below_which_heat_is_carried_cm-1": {"50%": 95, "90%": 352}, "percent_of_heat_by_frequency_cm-1": {"0 to 100": 53, "100 to 200": 22, "200 to 300": 13, "300 to 400": 4, "400 to 500": 3, "500 to 600": 2, "over 600": 4}, "percent_of_heat_by_branch": {"1": 22, "2": 20, "3": 16, "4": 4, "5": 2, "6": 2, "7 to 60": 35}, "modes_that_carry_the_most_heat": [{"branch": 3, "at": "q = (1/5, 0, 0)", "equivalent_wavevectors": 2, "frequency_cm-1": 55, "speed_km_per_s": 7.8, "lifetime_ps": 14, "percent_of_heat": 4.0}, {"branch": 1, "at": "q = (0, 1/5, 0)", "equivalent_wavevectors": 2, "frequency_cm-1": 31, "speed_km_per_s": 4.1, "lifetime_ps": 37, "percent_of_heat": 3.2}, {"branch": 1, "at": "q = (1/5, 1/5, 0)", "equivalent_wavevectors": 4, "frequency_cm-1": 37, "speed_km_per_s": 3.7, "lifetime_ps": 25, "percent_of_heat": 3.0}, {"branch": 3, "at": "q = (0, 0, 1/7)", "equivalent_wavevectors": 2, "frequency_cm-1": 79, "speed_km_per_s": 7.9, "lifetime_ps": 5.7, "percent_of_heat": 2.3}, {"branch": 2, "at": "q = (0, 0, 1/7)", "equivalent_wavevectors": 2, "frequency_cm-1": 40, "speed_km_per_s": 4.2, "lifetime_ps": 20, "percent_of_heat": 2.2}, {"branch": 3, "at": "q = (0, 1/5, 0)", "equivalent_wavevectors": 2, "frequency_cm-1": 51, "speed_km_per_s": 6.7, "lifetime_ps": 8.4, "percent_of_heat": 2.0}, {"branch": 2, "at": "q = (1/5, 1/5, −1/7)", "equivalent_wavevectors": 4, "frequency_cm-1": 60, "speed_km_per_s": 4.7, "lifetime_ps": 7.7, "percent_of_heat": 1.7}, {"branch": 2, "at": "q = (1/5, 0, −1/7)", "equivalent_wavevectors": 2, "frequency_cm-1": 50, "speed_km_per_s": 4.7, "lifetime_ps": 12, "percent_of_heat": 1.6}], "heat_capacity_weighted_anharmonic_linewidth_percent_of_frequency": 2.7, "cubic_forces_at_classical_thermal_displacements_percent_of_harmonic": 20, "four_phonon_percent_of_heat_carrying_phonons_scattering": 17, "tunnelling_percent_of_conductivity": 19}, "ground_state": {"method": "r²SCAN+U", "program": "dft", "energy_above_hull_meV_per_atom": 0, "magnetic_order": "antiferromagnetic"}, "notes_on_the_results": {"notes": ["The conductivity would be 18% higher without four-phonon scattering, and 1% lower in the relaxation-time approximation.", "Our own correction for the longest sound waves, which phono3py's mesh samples poorly, gives 11% of the conductivity.", "The grains' walls are taken to scatter every phonon. The conductivity in grains includes 0.82 W/(m K) of tunnelling, which was calculated again with the walls' scattering added to the modes' widths. The values by axis within one grain include tunnelling.", "Tunnelling isn't calculated again for the mean values without four-phonon scattering and with one isotope of each element, but is held at 0.82 W/(m K).", "By the fitted force constants, the lowest optical mode at Γ is 105 cm⁻¹, with 65% of its kinetic energy on Ca, 16% on O and 12% on Si; and the lowest mode of the waves that double the cell, at q = (1/2, 1/2, 0), is 82 cm⁻¹, with 32% of its kinetic energy on O (14% on O3 and 13% on O1), 29% on Ca, 22% on Si and 17% on V. A mode can be low because its atoms are heavy, so these shares needn't show which atom is held most loosely.", "A separate calculation of its harmonic spectrum, by frozen waves, found no imaginary mode at its own wavevectors."]}, "run_times": {"this_property": ["Drawing of randomly displaced supercells: 2 s on 4 vCPUs (Intel Xeon).", "r²SCAN+U single point, 74 runs (spin-polarised): from 10 s (80 atoms, 4 k-points) to 49 s (100 atoms, 2×2×2 k-mesh) on 16 vCPUs (AMD EPYC), summing to 28 min.", "PBEsol+U single point (20 atoms, 48 k-points, spin-polarised): 26 s on 4 vCPUs (AMD EPYC).", "PBEsol+U single point (20 atoms, 180 k-points, spin-polarised): 21 s on 16 vCPUs (AMD EPYC).", "PBEsol+U relaxation (20 atoms, 48 k-points, spin-polarised, 6 steps): 14 s on 16 vCPUs (AMD EPYC).", "PBEsol+U single point with band energies, 2 runs (20 atoms, 180 k-points, spin-polarised): 25 s (bands at 20 k-points) and 32 s (bands at 97 k-points) on 16 vCPUs (AMD EPYC).", "PBEsol+U DFPT permittivity and Born charges with their ground state (20 atoms, 75 k-points, further k-points of its own for the field's response, spin-polarised): 74 s on 16 vCPUs (AMD EPYC).", "phono3py and FourPhonon, phonon Boltzmann transport with three-phonon scattering and randomly sampled four-phonon processes, after a fit of force constants to given forces (20 atoms, 350 three-phonon q-points): 5.6 min on 16 vCPUs (Intel Xeon).", "Together these used 9.7 vCPU-hours."]}}